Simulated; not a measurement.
{"material": "amorphous Ge₂₄Ga₁₂Se₆₄", "family": "selector and phase-change alloys", "design": {"base": "Se", "second": "Ge", "second_percent": 24, "third": "Ga", "third_percent": 12, "fourth": null, "fourth_percent": 0}, "nominal_atomic_percent": {"Ga": 12.0, "Ge": 24.0, "Se": 64.0}, "method": "One cell of this glass, which learned potentials quenched from the melt and DFT then relaxed. One cell's values scatter about the glass's. The melts were cooled under a load, which was chosen to bring six trial glasses near their measured densities. So fast a quench leaves more disorder than a real glass has, and the composition may really crystallise or unmix. VASP then calculated the cells in r²SCAN+rVV10 at one k-point, without spin. A cell counts as relaxed if no force is over 0.15 eV/Å. A learned potential proposes how the ions follow a strain or a field, and directions in which it slides are pinned. That can leave one cell's modulus a fifth too high. The moduli are Voigt's averages, an upper bound. Neighbours are counted within 0.4 Å of the sum of their covalent radii but not across four-membered rings, and their means are over the atoms. The mean bond length averages each kind of bond's median. The formation energy is from the elements' crystals and molecules, whose runs had their own cutoff and k-meshes, with no correction. The electrons' responses are plain r²SCAN's. The spectrum is of independent electrons on a finer mesh, with the empty bands raised by HSE06's shift. Tauc's line is fitted where α is 100,000 to 400,000 per cm. The index is at 1550 nm, from that spectrum alone. The index leaves out the defects' absorption, below the Tauc gap or under 0.25 eV in r²SCAN. A nearly gapless cell's index can be a fifth from the others'.", "check_against_measurements": {"summary": "Against measurements on chalcogenide films and glasses, this method's mean error, and its root-mean-square error in a change, were: density 3% low and 4% (32 cases, and 1 with no value); Young's modulus 14% low and 20% (32 cases); index 7% high and 11% (18 cases); dielectric constant κ 4% high and 24% (8 cases, and 2 with no value); Tauc gap 22% low and 29% (27 cases). Over amorphous materials of all sorts, they were 1% high and 2% for 50 bond lengths, and 1% high and 13% for 53 coordination numbers. Between like materials the Tauc gap did no better than predicting no change. There were too few cases to judge dielectric constant κ. No formation energy or thermal conductivity was compared.", "properties": {"density": {"bar": "met", "least_change_taken_as_resolved": "10%"}, "Young's modulus": {"bar": "missed, with an error in a change of 20%, against a bar of 13% and 44% for predicting no change", "least_change_taken_as_resolved": "22%"}, "refractive index": {"bar": "missed, with an error in a change of 11%, against a bar of 3.5% and 22% for predicting no change", "least_change_taken_as_resolved": "13%"}, "mean bond length": {"bar": "missed, with an error in a change of 2.7% among films, against a bar of 2% and 22% for predicting no change", "least_change_taken_as_resolved": "4%"}, "mean coordination number": {"bar": "missed, with an error in a change of 13% (15% among films), against a bar of 10% and 69% for predicting no change", "least_change_taken_as_resolved": "17%"}}, "failed": {"Tauc gap, between like materials": "an error in a change of 29%, against a bar of 9% and 24% for predicting no change"}}, "atoms_in_the_cell": {"Ga": 12, "Ge": 24, "Se": 64}, "density_g_per_cm3": 4.501, "youngs_modulus_gpa": 22.7, "mean_coordination": 2.82, "mean_bond_length_angstrom": 2.399, "formation_energy_ev_per_atom": -0.301, "bulk_modulus_gpa": 17.056, "shear_modulus_gpa": 8.88, "failures": [], "structure_from_the_learned_potential": {"cubic_cell_side_angstrom": 14.035, "positions_angstrom": {"Ga": [[1.87, 6.257, 4.419], [4.606, 6.351, 8.398], [6.06, 12.424, 8.49], [1.868, 0.569, 11.921], [9.226, 11.342, 10.235], [10.029, 7.797, 3.775], [2.611, 1.849, 4.476], [12.13, 5.456, 9.033], [8.224, 5.971, 8.885], [7.007, 6.56, 2.247], [4.681, 9.194, 1.501], [6.972, 9.423, 8.763]], "Ge": [[13.558, 7.657, 12.553], [13.573, 0.195, 5.576], [6.247, 3.942, 10.962], [8.254, 0.613, 10.737], [5.569, 12.884, 12.424], [3.163, 11.946, 13.946], [10.313, 3.094, 8.882], [10.737, 10.987, 1.648], [10.524, 8.534, 10.358], [8.269, 12.575, 2.377], [13.656, 3.344, 3.505], [13.266, 0.299, 13.86], [10.497, 10.742, 5.325], [3.29, 3.008, 9.975], [13.896, 10.292, 13.888], [7.372, 2.141, 2.456], [13.58, 11.192, 6.55], [5.947, 13.899, 4.751], [12.772, 1.66, 11.25], [1.443, 6.085, 10.118], [2.517, 9.167, 5.959], [4.871, 4.407, 3.61], [2.954, 12.51, 5.717], [10.43, 4.919, 2.535]], "Se": [[13.751, 7.21, 8.987], [1.173, 11.724, 1.17], [8.351, 3.874, 7.82], [7.095, 11.885, 4.339], [3.512, 7.216, 10.307], [12.114, 3.645, 7.47], [1.071, 8.54, 4.227], [5.279, 2.951, 1.747], [4.879, 10.456, 9.067], [11.738, 9.566, 3.283], [12.133, 1.655, 4.358], [6.008, 8.448, 3.223], [9.467, 2.927, 1.668], [5.304, 7.901, 13.372], [11.045, 4.257, 10.832], [8.214, 9.148, 10.925], [7.254, 0.198, 1.053], [0.181, 4.803, 5.256], [12.592, 4.447, 1.63], [2.953, 6.869, 6.624], [5.964, 0.214, 10.137], [5.247, 3.775, 8.699], [10.547, 13.111, 2.698], [3.879, 13.953, 3.565], [1.424, 2.259, 2.46], [4.062, 3.396, 5.544], [10.529, 5.649, 4.745], [7.039, 5.136, 4.171], [9.936, 0.734, 9.057], [4.995, 13.905, 6.922], [13.967, 13.212, 11.676], [12.186, 9.355, 6.563], [3.779, 11.166, 11.816], [7.301, 6.034, 11.094], [8.262, 11.458, 7.977], [8.791, 12.771, 12.056], [11.173, 7.407, 12.319], [3.576, 0.265, 13.617], [10.306, 7.162, 8.393], [2.738, 0.753, 9.707], [0.589, 2.379, 12.881], [7.502, 1.638, 4.752], [5.886, 5.781, 0.249], [13.739, 8.141, 0.846], [12.583, 13.158, 7.47], [0.101, 12.185, 4.409], [3.268, 5.78, 2.58], [0.695, 5.644, 12.333], [8.468, 10.576, 1.109], [11.485, 10.629, 9.987], [6.683, 7.334, 7.509], [0.466, 9.652, 11.682], [11.771, 11.279, 13.587], [1.554, 10.569, 7.693], [8.716, 9.02, 5.267], [3.053, 8.192, 0.118], [1.425, 1.225, 6.448], [1.442, 4.03, 8.977], [4.959, 11.521, 1.362], [9.398, 6.915, 1.536], [4.294, 10.436, 5.171], [4.153, 3.645, 12.107], [11.19, 1.288, 13.02], [7.99, 2.607, 11.975]]}}, "structure_relaxed_by_dft": {"cubic_cell_side_angstrom": 14.123, "positions_angstrom": {"Ga": [[1.913, 6.287, 4.493], [4.642, 6.42, 8.458], [6.099, 12.486, 8.546], [1.868, 0.581, 11.963], [9.282, 11.4, 10.326], [10.118, 7.878, 3.801], [2.651, 1.874, 4.485], [12.207, 5.478, 9.03], [8.27, 5.975, 8.926], [7.063, 6.614, 2.241], [4.727, 9.249, 1.439], [7.018, 9.471, 8.836]], "Ge": [[13.583, 7.682, 12.623], [13.685, 0.217, 5.599], [6.292, 3.956, 10.99], [8.295, 0.596, 10.807], [5.537, 12.899, 12.512], [3.133, 11.998, 14.021], [10.384, 3.084, 8.919], [10.786, 11.064, 1.653], [10.564, 8.561, 10.381], [8.288, 12.66, 2.398], [13.758, 3.37, 3.535], [13.368, 0.345, 13.972], [10.652, 10.813, 5.284], [3.319, 3.05, 10.034], [13.954, 10.293, 14.022], [7.411, 2.14, 2.491], [13.705, 11.285, 6.611], [5.952, 13.973, 4.792], [12.844, 1.751, 11.412], [1.447, 6.148, 10.146], [2.519, 9.213, 6.012], [4.926, 4.453, 3.634], [2.97, 12.614, 5.783], [10.492, 4.957, 2.604]], "Se": [[13.812, 7.266, 9.036], [1.218, 11.643, 1.24], [8.404, 3.859, 7.88], [7.13, 11.978, 4.372], [3.527, 7.252, 10.385], [12.175, 3.634, 7.484], [1.072, 8.561, 4.287], [5.311, 2.971, 1.788], [4.924, 10.506, 9.099], [11.842, 9.638, 3.247], [12.248, 1.655, 4.345], [6.074, 8.54, 3.178], [9.537, 2.937, 1.762], [5.356, 7.898, 13.422], [11.176, 4.252, 10.866], [8.276, 9.197, 10.985], [7.247, 0.199, 1.089], [0.228, 4.798, 5.304], [12.662, 4.468, 1.675], [2.923, 6.912, 6.73], [6.006, 0.182, 10.216], [5.263, 3.806, 8.737], [10.578, 13.195, 2.706], [3.865, 14.007, 3.615], [1.451, 2.313, 2.464], [4.105, 3.423, 5.558], [10.668, 5.75, 4.795], [7.079, 5.218, 4.201], [10.009, 0.731, 9.144], [5.035, 13.998, 6.981], [13.965, 13.397, 11.706], [12.293, 9.453, 6.596], [3.66, 11.272, 11.853], [7.349, 6.05, 11.145], [8.3, 11.522, 8.061], [8.916, 12.871, 12.14], [11.212, 7.426, 12.35], [3.569, 0.239, 13.682], [10.357, 7.171, 8.417], [2.761, 0.784, 9.757], [0.613, 2.406, 12.994], [7.507, 1.635, 4.79], [5.947, 5.8, 0.258], [13.741, 8.12, 0.845], [12.707, 13.269, 7.509], [0.132, 12.275, 4.462], [3.312, 5.855, 2.633], [0.724, 5.721, 12.376], [8.508, 10.638, 1.148], [11.531, 10.653, 10.012], [6.723, 7.38, 7.564], [0.454, 9.678, 11.802], [11.864, 11.375, 13.703], [1.565, 10.62, 7.769], [8.817, 9.149, 5.27], [3.095, 8.212, 0.084], [1.443, 1.279, 6.47], [1.439, 4.055, 9.068], [4.977, 11.591, 1.31], [9.476, 6.963, 1.583], [4.251, 10.524, 5.159], [4.199, 3.686, 12.153], [11.282, 1.348, 13.191], [8.057, 2.634, 11.993]]}}, "run_times": ["melt and quench on a learned NEP in LAMMPS, and an anneal on PET-MAD-S 1.6, 6 runs (100 atoms): 1,267 to 1,441 s each on 4 vCPUs (AMD EPYC).", "r²SCAN+rVV10 relaxation in VASP, 6 runs (100 atoms): 276 to 943 s each on 16 vCPUs (AMD EPYC, Intel Xeon).", "r²SCAN response to a field in VASP, 4 runs (100 atoms): 1,833 to 2,542 s each on 16 vCPUs (AMD EPYC, Intel Xeon).", "r²SCAN+rVV10 force constants in VASP, 4 runs (100 atoms): 445 to 657 s each on 16 vCPUs (AMD EPYC, Intel Xeon).", "r²SCAN+rVV10 elastic constants in VASP, 6 runs (100 atoms): 796 to 1,487 s each on 16 vCPUs (AMD EPYC).", "HSE06 levels in VASP, 4 runs (100 atoms): 163 to 478 s each on 16 vCPUs (AMD EPYC, Intel Xeon).", "r²SCAN optical spectrum in VASP, 4 runs (100 atoms): 472 to 898 s each on 16 vCPUs (AMD EPYC)."]}